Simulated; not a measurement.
{"formula": "NiInTeO6", "space_group": "P4_2nm", "property": "effective masses", "method": {"name": "r²SCAN+U without spin–orbit coupling or phonons, as the bare bands' conductivity masses, averaged over each edge's carriers at 300 K", "program": "The DFT code and BoltzTraP2 26.3.1"}, "notes": ["A carrier's mass is the harmonic mean over directions.", "The distance to the next band is the least at one k-point, among the states within 0.1 eV of the edge.", "The masses are averaged over magnetic domains.", "The moments are held in their order, which a real crystal may have lost at 300 K. Another order, even of nearly the same energy, can halve or double a heavy mass.", "These masses can depend strongly on the U, and with the same U two codes differed by a quarter in one of our tests. Real carriers in such a crystal may hop as small polarons, which are left out.", "The remaining notes are on the crystal's structure and ground state.", "In our tests on oxides, the gap in r²SCAN with a U missed measured ones by 0.5 eV on average, and was about as often too wide as too narrow.", "r²SCAN+U can choose the wrong magnetic order, or give one to a crystal that really has none."], "caution": "Some of these results are doubtful; see the notes after them.", "structure": {"cell": {"a": 4.724, "c": 9.162}, "sites": [["Ni", "2a", 0, 0, 0], ["In", "2a", 0, 0, 0.3336], ["Te", "2a", 0, 0, 0.6661], ["O", "4c", 0.1776, 0.1776, 0.8349], ["O", "4c", 0.196, 0.196, 0.5166], ["O", "4c", 0.2053, 0.2053, 0.1597]], "relaxed_in": "r²SCAN+U (U = 2.4 eV on Ni)", "starting_structure": "a calculated one from the Alexandria database"}, "values": {"electron_mass_mₑ": 3.1, "electron_masses_by_direction_mₑ": {"in the ab plane": 9.0, "along c": 1.3}, "electron_density_of_states_mass_mₑ": 5.9, "effective_density_of_conduction_states_at_300_K_per_cm3": 3.6e+20, "distance_to_the_next_conduction_band_of_its_spin_eV": 0.0, "hole_mass_mₑ": 2.0, "hole_masses_by_direction_mₑ": {"in the ab plane": 1.9, "along c": 2.3}, "hole_density_of_states_mass_mₑ": 1.9, "effective_density_of_valence_states_at_300_K_per_cm3": 6.7e+19, "distance_to_the_next_valence_band_of_its_spin_eV": 0.05}, "ground_state": {"method": "r²SCAN+U", "program": "dft", "energy_above_hull_meV_per_atom": 99, "magnetic_order": "antiferromagnetic"}, "notes_on_the_results": {"notes": ["The gap of these bands, 0.28 eV, is well under HSE06's, 1.68, but HSE06 can overstate the gaps of such compounds, so either may be the nearer.", "The real crystal may be a metal, without these band edges.", "The magnetic cell is twice as large as the crystal's primitive cell. That folds the bands, so the next band can be the same one, brought from another wavevector.", "The remaining notes are on the crystal's structure and ground state.", "The ground state's band edges weren't searched for again with spin–orbit coupling, so its gap with that may be too wide."], "on_the_method": {"known_error": "We have no test on magnets or on bands as narrow as its electrons', whose masses depend strongly on the functional and the U, and whose real carriers often hop as small polarons."}}, "run_times": {"this_property": ["r²SCAN+U single point with band energies, 7 runs (36 atoms, 216 k-points, spin-polarised): from 69 s (bands at 1 k-point) to 7.1 min (bands at 320 k-points) on 16 vCPUs (AMD EPYC), summing to 28 min.", "BoltzTraP2, band interpolation and Boltzmann transport (36 atoms, 16 bands, 540 irreducible k-points): 33 s on 4 vCPUs (AMD EPYC).", "Together these used 7.4 vCPU-hours."]}}